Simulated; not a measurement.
{"formula": "(SeCl3)(AsF6)", "space_group": "P2_1/c", "property": "relaxed structure and formation energy", "method": {"name": "r²SCAN+rVV10", "program": "dft", "known_error": "On crystals of molecules or chains in our tests, it missed measured formation enthalpies by 0.07 eV per atom and volumes by 3% on average; but in 131 F-rich crystals, r²SCAN+rVV10, mostly without a U, made every volume smaller than the measured one, by 6% on average. Its competing phases and elements may have used any of our builds. Put on one zero, their energies agreed within 0.13 meV per atom in nine of ten, but about one magnetic run in fifty ended in another state."}, "notes": ["The hull is built from a list of measured and predicted phases of these elements, in the same method. Most of those were relaxed by a learned potential and then loosely by DFT, which in a few left the potential's cell as it was.", "The cohesive energy is relative to free atoms, and not to free molecules.", "A label such as Cl1 counts that element's sites, in the structure's order.", "Our list of phases has no other structure of this formula, so none was compared.", "In a crystal of molecules, the gap in r²SCAN+rVV10 was typically 35 to 45% narrower than by G₀W₀ in our tests."], "structure": {"cell": {"a": 7.451, "b": 9.165, "c": 11.844, "beta": 100.19}, "sites": [["As", "4e", 0.1906, 0.2459, 0.0734], ["Se", "4e", 0.1778, 0.6758, 0.6913], ["Cl", "4e", 0.2096, 0.61, 0.26], ["Cl", "4e", 0.2816, 0.5499, 0.8392], ["Cl", "4e", 0.406, 0.6715, 0.605], ["F", "4e", 0.0231, 0.6937, 0.9978], ["F", "4e", 0.0919, 0.0759, 0.0933], ["F", "4e", 0.1332, 0.1961, 0.7029], ["F", "4e", 0.236, 0.1837, 0.9428], ["F", "4e", 0.2844, 0.086, 0.5534], ["F", "4e", 0.3984, 0.1828, 0.1439]], "relaxed_in": "r²SCAN+rVV10", "before_relaxation": {"source": "a measured one from the Crystallography Open Database", "space_group": "P2_1/c", "cell": {"a": 7.678, "b": 9.38, "c": 11.92, "beta": 98.19}, "sites": [["As", "4e", 0.1882, 0.2382, 0.0712], ["Se", "4e", 0.1861, 0.68, 0.697], ["Cl", "4e", 0.2188, 0.6116, 0.2608], ["Cl", "4e", 0.2867, 0.5626, 0.8405], ["Cl", "4e", 0.4021, 0.6746, 0.6067], ["F", "4e", 0.0107, 0.714, 0.9988], ["F", "4e", 0.1031, 0.0762, 0.101], ["F", "4e", 0.1233, 0.1978, 0.6934], ["F", "4e", 0.2404, 0.1727, 0.9486], ["F", "4e", 0.2734, 0.1013, 0.5445], ["F", "4e", 0.3832, 0.1846, 0.1418]]}}, "values": {"formation_energy_eV_per_atom": -1.682, "energy_above_hull_meV_per_atom": 0, "cohesive_energy_eV_per_atom": 3.05, "band_gap_eV": 4.15, "gap_is_direct": false, "least_direct_gap_eV": 4.16, "density_g_per_cm3": 3.12, "volume_Å3_per_atom": 18.09, "magnetic_order": "none", "dimensions_of_bonding": 0, "is_polar": false, "nearest_neighbours_Å": {"As–F": 1.72, "Se–Cl": 2.12}, "neighbours": {"As": "6 F at 1.72 to 1.76 Å [AsF₆ octahedron]", "Se": "3 Cl (2 at 2.12 and 1 at 2.13 Å) [SeCl₃ trigonal pyramid]", "Cl1, Cl2 and Cl3": "1 Se at 2.12 to 2.13 Å", "F1, F2, F3, F4, F5 and F6": "1 As at 1.72 to 1.76 Å"}, "lowest_mixture_of_other_formulas": [{"formula": "(SeF3)(AsF6)", "space_group": "P2_1/c", "share_of_atoms": 0.5, "formation_energy_eV_per_atom": -2.112, "structure_is_by_analogy": true}, {"formula": "(AsCl4)(AsF6)", "space_group": "P4/n", "share_of_atoms": 0.273, "formation_energy_eV_per_atom": -1.692, "structure_is_from": "the Materials Project"}, {"formula": "SeCl4", "space_group": "C2/c", "share_of_atoms": 0.227, "formation_energy_eV_per_atom": -0.523, "structure_is_from": "the Materials Project"}], "energy_above_that_mixture_meV_per_atom": -46}, "measured": ["Measured at an unlisted temperature: a = 7.678 Å, b = 9.380 Å, c = 11.920 Å and β = 98.19° (Passmore et al., Canadian Journal of Chemistry 74, 1671, 1996; COD 1541090). The relaxed volume is 6.3% smaller. In the measured cell, the relaxed fractional coordinates put every atom within 0.22 Å of its measured place. One As atom's 6 nearest F in the measured crystal lie at a mean of 1.70 Å, and in the relaxed one the same atoms lie at a mean of 1.74 Å. Either the calculation or the measurement may be at fault, since published coordinates are often much less sure than the cell.", "Measured: volume 19.31 Å³/atom (diffraction)."], "notes_on_the_results": {"notes": ["DFT reaches this structure both by itself and after a learned potential has taken the relaxation's first steps. No distortion of lower symmetry was looked for, except any that an order of spins or orbitals brings, so the crystal may be unstable against one.", "Its volume ends 6% smaller than in the measured structure from which it began. The calculation leaves out thermal and zero-point expansion.", "The strongest bonds, judged by their lengths, form separate AsF₆ and SeCl₃ groups, and the shortest contact between those is Se–F at 2.61 Å.", "The formation energy is relative to grey As, trigonal Se, Cl₂ molecules and F₂ molecules.", "The relaxed crystal is itself among the listed phases, one from the Materials Project, and the Materials Project or the COD lists a sample in its space group.", "No moments survive from a start with parallel spins.", "The band gap is indirect, from Γ to the zone-boundary point k = (0.5, 0, 0). The least direct gap lies at the zone-boundary point k = (0.5, 0, 0). Here k is in the reciprocal axes of the conventional cell."]}, "run_times": {"relaxation_and_ground_state": ["The learned potential PET-MAD, first guess at the structure, which DFT may not use (44 atoms): 18 s on 4 vCPUs (AMD EPYC).", "r²SCAN+rVV10 single point, 2 runs (44 atoms, 12 k-points, spin-polarised): 42 to 70 s each on 4 vCPUs (Intel Xeon 6975P-C).", "r²SCAN+rVV10 relaxation, 2 runs (44 atoms): 29 s (60 k-points, 2 steps) and 46 s (12 k-points, 9 steps) on 16 vCPUs (Intel Xeon).", "r²SCAN+rVV10 relaxation (44 atoms, 12 k-points, 8 steps): 5 s on one H100 GPU.", "r²SCAN+rVV10 single point with band energies (44 atoms, 12 k-points, bands at 60 k-points): 42 s on 16 vCPUs (Intel Xeon).", "r²SCAN+rVV10 single point with band energies (44 atoms, 12 k-points, bands at 11 k-points): 28 s on 4 vCPUs (Intel Xeon 6975P-C).", "Together these used 42 vCPU-minutes and 5 s of an H100."]}}